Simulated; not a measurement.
{"material": "amorphous SiO₂/largely crystalline HfO₂ with an oxide layer of 50% Ba and 50% Sr", "family": "dipole layers between amorphous silica and largely crystalline hafnia", "design": {"dopant": "Ba", "codopant": "Sr", "share": 50}, "added_cations_1e14_per_cm2": {"Ba": 3.63, "Sr": 3.63}, "method": "Learned potentials made this structure. NEP89 quenched the two films, and PET-MAD relaxed them, and then, with every mass set to 25 u, melted the middle of the stack at 5000 K, held it at 3200 K for 4.5 ps, cooled it to 1400 K in 9 ps and then to 100 K, and relaxed it. r²SCAN at 500 eV (PAW, Γ point, dipole correction) then relaxed it for up to 12 steps, towards 0.12 eV/Å. Atoms tagged 0 stayed where the potentials put them, and those tagged 2 moved as one body. The undoped stacks' and crystalline oxides' values were calculated beforehand in the DFT code, with the same PAW files. A threshold shift is the vacuum step of a blank, which is the same stack with a layer of HfO₂, less this stack's.", "check_against_measurements": "This method missed its check: for six elements, differences between mean shifts were 0.32 V off, where 0.25 was allowed and predicting no change gives 0.44. That supports a large change's direction, and not its size. The other quantities are unchecked. No measured shift was compared for Ba. Measured with Sr alone, in other stacks: the most negative of five caps of unknown dose (Kirsch et al., Applied Physics Letters, 2008), whose shifts were 0.25 to 0.6 V in size (Sivasubramani et al., VLSI Symposium 2007).", "limits": "There is no silicon channel, gate metal or fixed charge, and the layer was put at the interface by hand. The potentials have no explicit long-range electrostatics. PET-MAD's energies favour large dipoles more than r²SCAN's do, so it probably exaggerates differences between layers. The slab's free faces can set its gap. The melt's height is fixed by an assumed volume for each oxide, which the added thickness mostly repeats.", "note": "This is one small glass. Its step scatters from glass to glass by 0.6 to 1.2 V, depending on the layer, so only the mean of many is a prediction. A state's shares are as the DFT code divides it among the atoms, and another division would give other shares.", "zero_of_the_shifts": "The blank only adds HfO₂ to HfO₂, which should shift nothing, yet its vacuum step lies 0.26 ± 0.05 V from that of the stack with no layer, for an unknown cause. So the zero of these shifts is unsure by about that much, and those from the blank were mostly more negative than the measured ones.", "threshold_shift_of_all_cells_V": {"mean": -1.174, "standard_error": 0.09, "cells": 127, "mean_from_the_stack_with_no_layer": -0.912}, "r2SCAN": {"vacuum_step_hafnia_less_silica_eV": -1.255, "slab_gap_eV": 4.115, "highest_filled_state_shares": {"O": 0.95, "Si": 0.0, "Hf": 0.05, "Sr": 0.0, "Ba": 0.0}, "lowest_empty_state_shares": {"O": 0.47, "Si": 0.01, "Hf": 0.5, "Sr": 0.02, "Ba": 0.01}, "threshold_shift_V": -0.114, "largest_force_left_eV_per_angstrom": 0.114, "dopants": {"Ba": {"effective_coordination_number": 5.98, "oxygen_bond_angstrom": 2.745, "share_of_its_oxygens_on_Si": 0.76, "share_of_its_oxygens_on_Hf": 0.33}, "Sr": {"effective_coordination_number": 5.54, "oxygen_bond_angstrom": 2.533, "share_of_its_oxygens_on_Si": 0.6, "share_of_its_oxygens_on_Hf": 0.6}}, "Si_O_Si_bridges": 41, "oxygens_on_one_Si": 16, "O_O_bonds": 0}, "structure_from_the_learned_potentials": {"cell_angstrom": [10.5, 10.5, 29.0], "elements": "O O Si O O O O Si Si O O Si O O O Si O O Si Si Si O O Si O O O Si O O Si Si O O O O O Si Si O O O Si Si O O Si O O Si O O O O O O O O O Si O Si Si O O O O Si Si O O Si Hf O O O Hf Hf O O O Hf O Hf O Hf Hf O O Hf Hf O O O O Hf O O O O Hf Hf O Hf Hf O O O O O O O O O Hf Hf Hf Hf O O O O O Hf O O Hf O O O O Hf O O O Hf Hf O O O Hf O O O Sr O O O Ba O O Ba O Sr Ba O O Sr Ba Sr", "tags": "1000101110101100011011011111001100111011010100010001010111100101000010001122121211112122222221222112121221121122111212221221111111121222112212211111111111111111", "positions_angstrom": [[9.846, 2.811, 10.503], [0.514, 7.755, 7.814], [7.578, 5.099, 5.853], [5.448, 2.96, 7.207], [8.242, 0.792, 10.393], [6.96, 9.418, 5.636], [8.244, 7.74, 11.152], [8.579, 3.531, 11.239], [2.483, 0.644, 9.159], [1.35, 4.02, 5.268], [0.012, 0.164, 11.041], [0.034, 3.964, 6.253], [1.141, 1.519, 9.269], [1.527, 10.376, 13.068], [3.249, 5.728, 5.499], [6.077, 6.374, 8.107], [7.47, 6.648, 5.279], [9.553, 6.308, 9.234], [9.952, 1.246, 9.913], [3.808, 7.034, 6.263], [5.767, 2.884, 10.577], [7.262, 3.386, 10.274], [5.039, 7.69, 5.434], [1.638, 7.054, 17.361], [1.167, 5.969, 12.254], [6.425, 9.34, 10.17], [5.302, 3.126, 12.077], [4.337, 7.114, 12.648], [6.71, 7.757, 7.54], [0.316, 5.029, 7.444], [6.875, 0.32, 9.628], [1.42, 10.007, 11.531], [4.504, 6.445, 7.637], [2.979, 3.756, 7.34], [0.787, 2.849, 15.505], [2.737, 0.162, 10.742], [8.577, 5.193, 11.353], [4.164, 3.02, 8.164], [8.293, 6.384, 10.238], [7.03, 9.684, 12.728], [4.05, 3.232, 5.016], [1.675, 6.162, 9.616], [5.555, 2.891, 5.601], [6.901, 8.602, 11.56], [9.461, 0.794, 8.447], [3.743, 1.508, 8.572], [9.966, 0.881, 6.917], [5.711, 1.29, 10.282], [0.534, 10.145, 6.605], [2.902, 4.169, 5.749], [2.411, 9.718, 8.344], [6.74, 6.255, 9.615], [6.595, 4.036, 5.089], [3.442, 6.858, 11.296], [0.008, 2.388, 6.641], [7.947, 6.13, 15.291], [5.832, 7.468, 12.081], [3.752, 8.214, 13.665], [1.313, 8.426, 11.154], [0.559, 6.25, 8.455], [9.084, 4.483, 5.687], [7.735, 5.072, 16.685], [1.488, 8.949, 7.258], [4.648, 3.666, 9.593], [8.576, 0.774, 6.107], [6.12, 1.372, 5.426], [6.996, 5.216, 7.388], [7.029, 0.372, 6.362], [1.818, 6.884, 11.122], [2.605, 8.134, 6.373], [6.599, 0.377, 7.986], [6.583, 7.89, 5.915], [4.57, 10.479, 19.88], [5.953, 8.634, 15.938], [6.551, 5.479, 23.976], [1.632, 0.231, 22.17], [6.834, 3.892, 19.968], [2.743, 8.978, 22.452], [3.474, 0.101, 15.559], [9.408, 3.729, 21.971], [9.338, 8.877, 15.137], [5.709, 2.877, 17.254], [3.207, 6.914, 17.952], [2.979, 3.456, 19.273], [4.108, 1.981, 23.94], [2.618, 1.981, 15.737], [0.156, 0.228, 23.557], [4.162, 0.232, 21.976], [9.357, 1.981, 23.931], [2.746, 1.981, 22.461], [7.993, 5.478, 22.448], [9.356, 5.484, 23.927], [6.552, 8.974, 23.976], [5.97, 0.71, 18.516], [1.3, 1.979, 23.984], [5.407, 0.225, 23.561], [4.159, 3.728, 21.977], [2.886, 9.049, 20.235], [7.855, 9.022, 17.94], [6.878, 3.726, 22.169], [7.172, 7.436, 19.433], [5.406, 7.226, 23.554], [0.496, 6.394, 18.199], [5.406, 3.727, 23.562], [7.994, 1.978, 22.454], [2.812, 5.326, 20.253], [5.611, 6.032, 19.629], [1.629, 3.729, 22.171], [8.025, 5.559, 20.311], [10.285, 10.356, 19.374], [9.406, 7.228, 21.965], [6.879, 0.227, 22.167], [5.077, 3.306, 19.214], [5.406, 8.605, 19.578], [5.105, 10.272, 16.718], [0.154, 3.729, 23.56], [7.923, 8.073, 16.137], [2.743, 5.48, 22.454], [1.298, 5.481, 23.978], [9.41, 0.232, 21.969], [3.633, 10.334, 18.152], [4.157, 7.226, 21.97], [6.551, 1.975, 23.98], [8.377, 0.22, 19.13], [7.742, 2.086, 20.266], [3.0, 1.697, 20.173], [1.56, 10.15, 18.638], [7.651, 6.464, 17.646], [1.032, 3.494, 18.732], [6.223, 4.468, 16.047], [7.339, 3.914, 18.065], [0.154, 7.228, 23.552], [7.951, 9.011, 20.39], [1.625, 7.229, 22.16], [4.109, 8.977, 23.926], [7.993, 8.978, 22.446], [10.343, 2.695, 17.275], [1.811, 6.61, 15.8], [6.877, 7.228, 22.159], [1.3, 8.976, 23.976], [3.952, 7.083, 19.812], [9.358, 8.979, 23.922], [4.107, 5.481, 23.932], [3.622, 3.086, 17.187], [4.353, 6.557, 15.686], [8.877, 1.436, 17.612], [1.399, 8.697, 17.345], [8.469, 3.091, 12.783], [2.851, 3.905, 11.946], [3.235, 2.522, 14.029], [5.829, 1.427, 15.916], [4.531, 0.388, 12.963], [4.461, 5.696, 13.438], [0.068, 5.377, 20.166], [9.038, 0.487, 13.328], [1.321, 1.12, 17.324], [9.167, 4.258, 16.524], [1.562, 8.897, 14.857], [10.431, 5.227, 14.41], [6.63, 4.659, 13.457]]}, "structure_after_r2SCAN": {"cell_angstrom": [10.5, 10.5, 29.0], "elements": "O O Si O O O O Si Si O O Si O O O Si O O Si Si Si O O Si O O O Si O O Si Si O O O O O Si Si O O O Si Si O O Si O O Si O O O O O O O O O Si O Si Si O O O O Si Si O O Si Hf O O O Hf Hf O O O Hf O Hf O Hf Hf O O Hf Hf O O O O Hf O O O O Hf Hf O Hf Hf O O O O O O O O O Hf Hf Hf Hf O O O O O Hf O O Hf O O O O Hf O O O Hf Hf O O O Hf O O O Sr O O O Ba O O Ba O Sr Ba O O Sr Ba Sr", "tags": "1000101110101100011011011111001100111011010100010001010111100101000010001122121211112122222221222112121221121122111212221221111111121222112212211111111111111111", "positions_angstrom": [[9.853, 2.823, 10.451], [0.514, 7.755, 7.814], [7.578, 5.099, 5.853], [5.448, 2.96, 7.207], [8.242, 0.805, 10.386], [6.96, 9.418, 5.636], [8.274, 7.722, 11.147], [8.578, 3.51, 11.188], [2.483, 0.642, 9.159], [1.35, 4.02, 5.268], [0.004, 0.173, 11.04], [0.034, 3.964, 6.253], [1.14, 1.513, 9.258], [1.475, 10.387, 13.082], [3.249, 5.728, 5.499], [6.077, 6.374, 8.107], [7.47, 6.648, 5.279], [9.553, 6.303, 9.219], [9.955, 1.245, 9.907], [3.808, 7.034, 6.263], [5.775, 2.859, 10.551], [7.257, 3.381, 10.225], [5.039, 7.69, 5.434], [1.575, 6.844, 17.193], [1.238, 5.97, 12.22], [6.451, 9.324, 10.17], [5.321, 3.085, 12.05], [4.342, 7.103, 12.564], [6.71, 7.757, 7.54], [0.316, 5.029, 7.444], [6.89, 0.303, 9.621], [1.405, 10.016, 11.542], [4.504, 6.445, 7.637], [2.979, 3.756, 7.34], [0.642, 2.551, 15.272], [2.721, 0.167, 10.746], [8.582, 5.171, 11.321], [4.164, 3.02, 8.164], [8.297, 6.378, 10.221], [7.067, 9.667, 12.719], [4.05, 3.232, 5.016], [1.683, 6.165, 9.597], [5.555, 2.891, 5.601], [6.937, 8.585, 11.556], [9.461, 0.794, 8.447], [3.743, 1.508, 8.572], [9.966, 0.881, 6.917], [5.714, 1.268, 10.261], [0.534, 10.145, 6.605], [2.902, 4.169, 5.749], [2.411, 9.718, 8.344], [6.739, 6.252, 9.614], [6.595, 4.036, 5.089], [3.479, 6.918, 11.183], [0.008, 2.388, 6.641], [7.968, 5.923, 15.116], [5.868, 7.445, 12.071], [3.717, 8.169, 13.581], [1.305, 8.435, 11.16], [0.559, 6.25, 8.455], [9.084, 4.483, 5.687], [7.707, 4.849, 16.499], [1.488, 8.949, 7.258], [4.657, 3.664, 9.586], [8.576, 0.774, 6.107], [6.12, 1.372, 5.426], [6.996, 5.216, 7.388], [7.029, 0.372, 6.362], [1.85, 6.908, 11.087], [2.605, 8.134, 6.373], [6.599, 0.377, 7.986], [6.583, 7.89, 5.915], [4.571, 10.187, 19.648], [5.94, 8.428, 15.763], [6.575, 5.185, 23.76], [1.656, -0.063, 21.954], [6.798, 3.62, 19.757], [2.767, 8.684, 22.236], [3.448, -0.028, 15.363], [9.433, 3.435, 21.755], [9.327, 8.696, 14.998], [5.648, 2.691, 17.014], [3.131, 6.649, 17.793], [2.941, 3.17, 19.046], [4.133, 1.687, 23.724], [2.528, 1.789, 15.514], [0.181, -0.067, 23.341], [4.186, -0.063, 21.76], [9.382, 1.686, 23.715], [2.77, 1.686, 22.245], [8.017, 5.184, 22.232], [9.38, 5.189, 23.711], [6.577, 8.68, 23.76], [5.924, 0.476, 18.285], [1.324, 1.685, 23.768], [5.432, -0.069, 23.345], [4.184, 3.434, 21.761], [2.895, 8.764, 20.046], [7.847, 8.768, 17.767], [6.903, 3.432, 21.953], [7.175, 7.174, 19.241], [5.43, 6.932, 23.338], [0.411, 6.135, 17.96], [5.431, 3.433, 23.346], [8.019, 1.684, 22.238], [2.813, 5.037, 20.046], [5.607, 5.757, 19.405], [1.654, 3.435, 21.954], [8.017, 5.265, 20.101], [10.277, 10.185, 19.19], [9.431, 6.933, 21.749], [6.903, -0.067, 21.95], [5.034, 3.053, 18.998], [5.416, 8.326, 19.387], [5.081, 10.08, 16.49], [0.178, 3.434, 23.343], [7.912, 7.862, 15.96], [2.767, 5.186, 22.238], [1.323, 5.187, 23.762], [9.435, -0.062, 21.753], [3.637, 9.97, 17.923], [4.181, 6.932, 21.754], [6.576, 1.681, 23.764], [8.368, -0.031, 18.933], [7.729, 1.803, 20.045], [2.96, 1.364, 19.9], [1.565, 9.97, 18.5], [7.637, 6.227, 17.459], [0.984, 3.236, 18.533], [6.185, 4.307, 15.855], [7.291, 3.662, 17.856], [0.178, 6.934, 23.335], [7.985, 8.733, 20.187], [1.65, 6.935, 21.943], [4.133, 8.682, 23.71], [8.017, 8.683, 22.23], [10.284, 2.435, 17.075], [1.772, 6.45, 15.625], [6.901, 6.934, 21.943], [1.325, 8.681, 23.76], [3.954, 6.806, 19.612], [9.382, 8.685, 23.706], [4.132, 5.187, 23.716], [3.552, 2.867, 16.98], [4.298, 6.404, 15.565], [8.837, 1.148, 17.368], [1.344, 8.481, 17.248], [8.47, 3.064, 12.726], [2.875, 3.904, 11.851], [3.198, 2.47, 13.882], [5.822, 1.246, 15.689], [4.592, 0.366, 12.879], [4.43, 5.654, 13.297], [0.063, 5.131, 19.953], [9.063, 0.493, 13.39], [1.307, 0.887, 17.13], [9.124, 4.016, 16.345], [1.487, 8.752, 14.751], [10.402, 5.039, 14.257], [6.638, 4.715, 13.29]]}, "run_times": ["melt and quench of 2 cells with the learned potential PET-MAD, 64 runs (160 atoms): 2,020 to 5,320 s each on 4 vCPUs (AMD EPYC, Intel Xeon).", "r²SCAN relaxation, 127 runs (160 atoms): 115 to 1,219 s each on 16 vCPUs (AMD EPYC, Intel Xeon).", "HSE06 single point, 4 runs (160 atoms): 393 to 486 s each on 16 vCPUs (AMD EPYC)."]}